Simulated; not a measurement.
{"formula": "Zn2AuTe3", "space_group": "Cc", "property": "Mössbauer parameters", "of": {"nucleus": "197Au"}, "method": {"name": "r²SCAN+rVV10", "program": "dft", "known_error": "Those of linear gold(I) were 11 to 38% too small, and those of square-planar gold(III) up to 1.9 mm/s off, most of all where the measured one is near zero."}, "notes": ["Spin–orbit coupling is left out, which can move the gradients at and beside Au and Te. In our tests it moved some heavy elements' by next to nothing, and Bi's in Bi₂Se₃ by over half."], "values": {"sites": {"Au": {"isomer_shift_mm_per_s": null, "quadrupole_splitting_mm_per_s": 1.0, "Vzz_1e21_V_per_m2": 9.35, "asymmetry": 0.22, "Vzz_axis": "towards a neighbouring Te"}}}, "structure": {"cell": {"a": 7.51, "b": 13.023, "c": 7.396, "beta": 109.15}, "sites": [["Zn", "4a", 0, 0.0828, 0], ["Zn", "4a", 0.0014, 0.248, 0.5008], ["Au", "4a", 0.4974, 0.0817, 0.5021], ["Te", "4a", 0.3693, 0.0877, 0.1187], ["Te", "4a", 0.371, 0.2538, 0.6244], ["Te", "4a", 0.3795, 0.4175, 0.1252]], "relaxed_in": "r²SCAN+rVV10", "starting_structure": "a calculated one from the Alexandria database"}, "ground_state": {"method": "r²SCAN+rVV10", "program": "dft", "energy_above_hull_meV_per_atom": 99, "magnetic_order": "none"}, "notes_on_the_results": {"notes": ["The parameters are for atoms at rest. Velocities are for the γ ray of 77.3 keV. The splitting has the sign of eQVzz, for the ground level's tabulated quadrupole moment Q of +547 mb (Stone, IAEA, INDC(NDS)-0833, 2021).", "At Au the isomer shift comes out as +0.32 mm/s.", "At Au, a coarser mesh of k-points changes the quadrupole splitting by 0.15 mm/s.", "By Löwdin's projections in the DFT code, Au's d orbitals hold 9.72 electrons, and dxy + dx²−y² − (dxz + dyz)/2 − dz² is +0.03, with z along the axis of Vzz. These counts move charge from anions to cations, so they compare only between sites with like neighbours, and to about 0.03 electron. A positive imbalance makes Vzz more positive, but uneven p orbitals, which aren't counted, often outweigh it.", "The isomer shift is against a source in Pt, from the density at the nucleus by a straight line that is fitted to the measured shifts of 12 sites. It misses those by nearly a fifth of their range, so the shift isn't given as a value."]}, "run_times": {"this_property": ["r²SCAN+rVV10 single point with electric field gradients (12 atoms, 576 k-points): 2.0 min on 16 vCPUs (Intel Xeon).", "r²SCAN+rVV10 single point with electric field gradients on a coarser k-mesh as a check (12 atoms, 288 k-points): 3.4 min on 4 vCPUs (Intel Xeon).", "r²SCAN+rVV10 single point (12 atoms, 288 k-points): 47 s on 16 vCPUs (AMD EPYC).", "Together these used 58 vCPU-minutes."]}}